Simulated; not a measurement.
{"formula": "Nb3TeCl7", "space_group": "P-3m1", "property": "band gap under pressure", "method": {"name": "r²SCAN+rVV10, from cells of slightly less and more volume with the shape and atoms relaxed, at 0 K", "program": "dft", "known_error": "In our tests of r²SCAN on nine mostly stiff crystals without moments, the gap's dE/d ln V was on average 1.0 eV from the measured one and its dE/dP 7 meV per GPa, though a soft crystal's error per GPa can be many times that."}, "notes": ["Its molecules, chains or layers are only weakly bound to one another, so the modulus, and any slope per GPa, is rough.", "The slopes leave out spin–orbit coupling, which can change them."], "caution": "Some of these results are doubtful; see the notes after them.", "values": {"gap_slope_with_pressure_meV_per_GPa": -8.1, "gap_slope_with_log_volume_eV": 0.2, "least_direct_gap_slope_with_log_volume_eV": 0.2, "hydrostatic_bulk_modulus_GPa": 25.0}, "structure": {"cell": {"a": 6.892, "c": 12.646}, "sites": [["Nb", "6i", 0.473, 0.527, 0.2399], ["Te", "2d", "1/3", "2/3", 0.4087], ["Cl", "2d", "1/3", "2/3", 0.8684], ["Cl", "6i", 0.1655, 0.8345, 0.6592], ["Cl", "6i", 0.1677, 0.8323, 0.1154]], "relaxed_in": "r²SCAN+rVV10", "starting_structure": "a calculated one from the Materials Project"}, "ground_state": {"method": "r²SCAN+rVV10", "program": "dft", "energy_above_hull_meV_per_atom": 0, "band_gap_eV": 0.88, "band_gap_with_spin_orbit_eV": 0.88, "magnetic_order": "none"}, "notes_on_the_results": {"notes": ["With 2% less and more volume (steps of 0.02 in ln V), and the shape and atoms relaxed, the pressure changes by +0.56 and −0.44 GPa, which is a bulk modulus of 25.0 GPa. Each 1% of volume changes a by 0.14% and c by 0.72%.", "The r²SCAN+rVV10 gap changes by −4 meV when squeezed and by +4 meV when stretched, so dE/d ln V is 0.20 eV and dE/dP is −8.1 meV per GPa.", "The gap stays direct, so the least direct gap has nearly the same slope.", "A slope of under 1 eV in the volume is within the method's error, so even its sign is unsure.", "The remaining notes are on the crystal's structure and ground state.", "At its size, the gap in r²SCAN+rVV10 is typically 20 to 40% too narrow, by our tests, and can be under half the real one."]}, "run_times": {"this_property": ["r²SCAN+rVV10 relaxation in a fixed cell, 5 runs (22 atoms, 108 k-points): from 14 s (1 step) to 28 s (6 steps) on 16 vCPUs (AMD EPYC), summing to 95 s.", "r²SCAN+rVV10 single point with band energies, 3 runs (22 atoms, 75 k-points, bands at 43 k-points): 13 to 17 s each on 16 vCPUs (AMD EPYC), summing to 44 s.", "Together these used 37 vCPU-minutes."]}}